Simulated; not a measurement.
{"formula": "Mn3Ni9Ga3Al", "space_group": "Pm-3m", "property": "magnetic ground state among collinear orders", "method": {"name": "r²SCAN", "program": "dft", "known_error": "On metals of V to Ni other than oxides and halides in our tests, it told rightly whether a magnet has a net moment or is an antiferromagnet in 82 of 96, made strong magnets' net moments 14% too large on average, and gave moments to 13 of 22 that have no magnetic order. Its competing phases and elements may have used any of our builds. Put on one zero, their energies agreed within 0.13 meV per atom in nine of ten, but about one magnetic run in fifty ended in another state."}, "notes": ["The moments are spins alone, and a site's is that within a sphere whose radius is about 0.4 of its atom's shortest bond.", "A label such as Ni1 counts that element's sites, in the structure's order.", "Moments that are too large can reverse the polarisation's sign, as they do in iron.", "In our tests r²SCAN made most magnetic metals' net moments too large, a few by over half. A weak moment can be several times too large, and even a large one may not be real."], "caution": "Some of these results are doubtful; see the notes after them.", "values": {"magnetic_order": "ferromagnetic", "kind_of_order_is_decided_in_this_method": true, "net_moment_μB_per_formula_unit": 15.21, "magnetisation_T": 0.94, "site_moments_μB": {"Mn": 3.66, "Ni1": 0.35, "Ni2": 0.51, "Al": -0.06}, "spin_polarisation_at_fermi_level_percent": -42, "list_of_orders": [{"order": "parallel spins", "energy_meV_per_magnetic_atom": 0}, {"order": "spins opposed in 1/4 of the Mn–Mn pairs at 4.05 Å and half at 5.73 Å", "energy_meV_per_magnetic_atom": 13.4}, {"order": "spins opposed in 1/3 of the Mn–Mn pairs at 4.05 Å and 1/3 at 5.73 Å", "energy_meV_per_magnetic_atom": 24}, {"order": "spins opposed in half of the Mn–Mn pairs at 4.05 Å and all at 5.73 Å", "energy_meV_per_magnetic_atom": 29}]}, "structure": {"cell": {"a": 5.733}, "sites": [["Mn", "3c", 0, 0.5, 0.5], ["Ni", "1a", 0, 0, 0], ["Ni", "8g", 0.2465, 0.2465, 0.2465], ["Ga", "3d", 0.5, 0, 0], ["Al", "1b", 0.5, 0.5, 0.5]], "relaxed_in": "r²SCAN", "starting_structure": "a calculated one, made by putting other elements into a structure from the Materials Project or the Crystallography Open Database and relaxing it with the learned potential PET-OMat"}, "ground_state": {"method": "r²SCAN", "program": "dft", "energy_above_hull_meV_per_atom": 30}, "notes_on_the_results": {"notes": ["By their coarse meshes of k-points, the list's energies can be several meV off.", "The polarisation is averaged over about 0.1 eV, and is negative since it favours the minority spin.", "In a separate calculation of its elastic constants at 0 K, a strain lowered the structure's energy, so it came out mechanically unstable. These values are for it undistorted.", "This is the lowest state found from seven collinear starts. The list's distances and energies, per magnetic atom, are from rougher runs with fewer k-points, on the structure relaxed from parallel spins. One opposed order ends in a cell of another shape, which differs from this one by a strain of up to 12%, and lies 8.4 meV per magnetic atom above this state. That isn't a coupling of the spins. An order that turns over less often, as with two layers up and two down, or unevenly, as with one spin in four, lies closer to parallel spins, at +13.0 meV per magnetic atom with the full k-points, but isn't counted as the best other state. The list leaves out further states, from +32 up. The atoms that count as magnetic here are all of the Mn and 8/9 of the Ni."]}}